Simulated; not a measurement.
{"formula": "ZrCoNi4", "space_group": "F-43m", "property": "plasma frequency and Fermi velocity", "method": {"name": "r²SCAN", "program": "The DFT code and BoltzTraP2 26.3.1", "known_error": "In our tests on 28 metals, its plasma frequencies missed the measured ones by 13% in the median and were mostly too high, most of all in the magnets Fe and FeSn, at 1.7 and 2.6 times the measured."}, "notes": ["BoltzTraP2 interpolated the bands from 104 irreducible k-points. The sums over the Fermi surface are at 300 K, without spin–orbit coupling. The plasma frequency is Drude's, unscreened. All electrons are taken to have one mean free path λ, which isn't calculated. Correlations that make electrons heavier are left out.", "These are the figures of the magnetic order that is given, and can change much with that order.", "The remaining notes are on the crystal's structure and ground state.", "r²SCAN puts the magnetic metals Cr, Fe and Co too low in energy beside many of their compounds, so one that has been made can seem unstable, most of all where that element is among its competing phases.", "r²SCAN can give a metal moments that are too large, or that the real one lacks, and can choose the wrong order."], "values": {"plasma_frequency_eV": 3.43, "rms_fermi_velocity_1e5_m_per_s": 3.03, "resistivity_times_mean_free_path_1e-16_ohm_m2": 13.6, "spin_polarisation_of_current_percent": -25}, "structure": {"cell": {"a": 6.672}, "sites": [["Zr", "4a", 0, 0, 0], ["Co", "4c", 0.25, 0.25, 0.25], ["Ni", "16e", 0.6239, 0.6239, 0.6239]], "relaxed_in": "r²SCAN", "starting_structure": "a calculated one from the Alexandria database"}, "ground_state": {"method": "r²SCAN", "program": "dft", "energy_above_hull_meV_per_atom": 29, "magnetic_order": "ferromagnetic"}, "notes_on_the_results": {"notes": ["The mean plasma frequency is 2.10 eV for the majority spin and 2.71 eV for the minority spin, which add in squares. In these sums the two spins have 0.13 and 0.48 states per eV and atom, with root-mean-square velocities of 4.02 and 2.70 × 10⁵ m/s. With one relaxation time, the current's spin polarisation is 25%, in favour of the minority spin."]}, "run_times": {"this_property": ["r²SCAN single point with band energies, 2 runs (6 atoms, 12×12×12 k-mesh, spin-polarised): 26 s (bands at 45 k-points) and 33 s (bands at 104 k-points) on 4 vCPUs (AMD EPYC).", "r²SCAN single point with band energies (6 atoms, 12×12×12 k-mesh, bands at 320 k-points, spin-polarised): 23 s on 16 vCPUs (AMD EPYC).", "BoltzTraP2, band interpolation and Boltzmann transport, 2 runs (6 atoms, 12 bands): 7 s (45 irreducible k-points) and 7 s (104 irreducible k-points) on 4 vCPUs (AMD EPYC).", "Together these used 11 vCPU-minutes."]}}